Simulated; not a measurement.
{"formula": "Rb2CuBr3", "space_group": "Pnma", "property": "surface energy and band edges", "of": {"face": "(0 1 3)", "termination": "2 Br, with RbBr at 0.23 Å beneath it as cut"}, "method": {"name": "r²SCAN+rVV10 on a slab, with HSE06 for the band edges that are marked so", "program": "dft", "known_error": "In our tests on ten faces, ionisation energies were on average 0.4 eV off in HSE06 and 0.8 in r²SCAN, and up to 1.1 and 1.7 too low (MgO), and seven faces' affinities 0.3 and 0.4 eV off on average, and up to 0.9 and 1.2; the surface energy is untested."}, "notes": ["The cut breaks 11.5 Rb–Br (3.38 to 3.48 Å) and 3.3 Cu–Br (2.45 to 2.52 Å) bonds per nm², for the two new faces together.", "The slab is bare and stoichiometric. A learned potential (PET-OMat) chose its cut and starting positions, from which r²SCAN+rVV10 relaxed it, with its middle held. A reconstruction may have been missed.", "The remaining notes are on the crystal's structure and ground state.", "r²SCAN+rVV10 puts Cu's and Ag's filled d levels too high, so such a compound's gap is typically 1 to 2 eV too narrow, and can close."], "values": {"surface_energy_J_per_m2": 0.3, "ionisation_energy_eV": 4.8, "electron_affinity_eV": 2.48, "ionisation_energy_hse06_eV": 5.85, "electron_affinity_hse06_eV": 2.2, "gap_at_face_eV": 2.32, "tensile_surface_stress_averaged_over_directions_N_per_m": 0.1, "outer_atoms_move_out_from_slab_middle_A": {"Br": {"least": -0.15, "greatest": 0.12}}}, "structure": {"cell": {"a": 12.979, "b": 4.334, "c": 13.535}, "sites": [["Rb", "4c", 0.0147, 0.25, 0.1749], ["Rb", "4c", 0.1745, 0.25, 0.5249], ["Cu", "4c", 0.2563, 0.25, 0.8103], ["Br", "4c", 0.1368, 0.25, 0.9502], ["Br", "4c", 0.2748, 0.25, 0.2203], ["Br", "4c", 0.4373, 0.25, 0.8625]], "relaxed_in": "r²SCAN+rVV10", "starting_structure": "a calculated one from the Materials Project", "slab": {"atoms": 144, "thickness_A": 18.8, "surface_cell": {"a": 12.98, "b": 18.77, "gamma": 90.0}}}, "ground_state": {"method": "r²SCAN+rVV10", "program": "dft", "energy_above_hull_meV_per_atom": 0, "magnetic_order": "none"}, "notes_on_the_results": {"notes": ["Another cut of this face gives 0.21 J/m²."]}, "run_times": {"this_property": ["The learned potential PET-OMat, first guess at the structure, which DFT may not use (24 atoms): 11 s on 4 vCPUs (AMD EPYC).", "The learned potential PET-OMat, screening and relaxations of candidate slabs, 3 runs (at most 128 atoms): from 37 s (1 face) to 8.8 min (14 faces) on 16 vCPUs, summing to 10 min.", "r²SCAN+rVV10 relaxation in a fixed cell, 8 runs (cell with vacuum): from 16 s (24 atoms, 8 k-points, 4 steps) to 2.0 min (144 atoms, 2 k-points, 5 steps) on 16 vCPUs, summing to 8.3 min.", "r²SCAN+rVV10 single point, 11 runs: from 10 s (24 atoms, 10 k-points, cell with vacuum) to 2.3 min (144 atoms, 4 k-points, cell with vacuum) on 16 vCPUs (AMD EPYC), summing to 9.4 min.", "r²SCAN+rVV10 single point, 4 runs (24 atoms): from 13 s (3 k-points, cell with vacuum) to 24 s (20 k-points) on 4 vCPUs (AMD EPYC), summing to 75 s.", "r²SCAN+rVV10 single point with band energies, 4 runs (cell with vacuum): from 43 s (48 atoms, 10 k-points, bands at 21 k-points) to 7.7 min (144 atoms, 4 k-points, bands at 9 k-points) on 16 vCPUs (AMD EPYC), summing to 15 min.", "r²SCAN+rVV10 single point with band energies (24 atoms, 12 k-points, bands at 1 k-point): 18 s on 4 vCPUs (AMD EPYC).", "HSE06 single point (24 atoms, 12 k-points): 26 s on 32 vCPUs (AMD EPYC).", "HSE06 single point, 4 runs (cell with vacuum): from 20 s (24 atoms, 3 k-points) to 2.3 min (96 atoms, 1 k-point) on 16 vCPUs (AMD EPYC), summing to 4.4 min.", "Together these used 13 vCPU-hours.", "These runs were for 4 cuts of its faces together."]}}